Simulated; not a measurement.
{"step": "Ti(N(CH3)2)2Cl* + AlH3Cl* → TiH(N(CH3)2)2Cl* + AlH2Cl*", "face": "Al₃Ti(110)", "about": "Part of a network of reactions for the thermal atomic layer deposition of Al3Ti on itself. The slab was cut from the crystal at rev-vdW-DF2's lattice (a = 3.833, c = 8.610 Å), and is 8.1 Å thick, with its lowest 57% of atoms held and Al outermost. In rev-vdW-DF2 it had the lowest surface energy of 23 endings of 9 low-index faces that aren't polar, each in its smallest cell, at chemical potentials midway between those of the film's equilibria with its two neighbouring solids. In rev-vdW-DF2's tests of this slab with Cl, CO and an adatom, a finer k-mesh than the energies' moved an energy of adsorption by up to 0.03 eV (1.9%), a wider cell (where the site was the same) by 0.007 eV (0.5%), and more held layers by 0.07 eV (4.5%), where the percentages are of those energies' mean size.", "method": "Plane-wave PAW DFT in our DFT code. rev-vdW-DF2 made the structures and vibrations, from starts that learned potentials proposed, and r²SCAN+rVV10, optB88-vdW and RPBE are single points on those structures. optB88-vdW is close kin to rev-vdW-DF2, so their agreement shows little, and RPBE has no dispersion, so it binds large fragments too weakly. A star marks what is adsorbed. Each fragment is alone in its cell on a clean face, where a film that grows is crowded and rough. Energies are electronic, with no zero-point energy unless they say so. The slab is Al88Ti24, with its lowest 64 atoms held, in a cell of 1.87 nm² by 25 Å, with a dipole correction. Its k-mesh is 2×2 shifted for structures and 2×2 shifted for energies, which are extrapolated from a Gaussian smearing of 0.2 eV. Each energy had a search for lower electronic states. rev-vdW-DF2's also tested for a magnet, and the other methods have spin only where it found one. Wavenumbers are with the slab held still, so by the reduced mass the stretch of a bond to one of its atoms is too low, by up to about half where that atom is much the lighter. Reactants and products are each at their lowest found, and apart, from runs that aren't among those timed here. Atoms count as bonded within 1.22 times the sum of their covalent radii plus 0.1 Å, and hollows of different stacking aren't told apart.", "search": "The learned potential PET-MAD began 18 scans and 40 guesses with the bonds half made, and refined the lowest, which it also tried at 24 other places. Another learned potential climbed from 32 copies of the lowest tops. DFT tried 3 of the lowest paths, and a lower one may exist. Moves between sites and conformers are taken to be faster than the step. One calculator jumped between all these structures, which is the likely cause of any warning on its trajectory's energy.", "known_errors": ["Against 15 barriers of small molecules on Ru, Rh, Ir and NiAl, derived from measurements (three are those of functionals that match molecular beams, one of them RPBE), the mean absolute error was 0.41 eV (46% of the mean size) in rev-vdW-DF2, 0.50 (55%) in r²SCAN+rVV10, 0.35 (39%) in optB88-vdW and 0.16 (18%) in RPBE. On average rev-vdW-DF2 put the 7 from the gas 0.56 eV (77%) too low, the 5 splittings on the surface 0.29 eV (31%) too low and the 3 recombinations 0.28 eV (22%) too high. In rev-vdW-DF2, 29 differences between them of over 0.2 eV (0.87 on average) were 58% off, and 86% had the right sign. So rev-vdW-DF2 missed our pass mark (0.2 eV and 25%, with differences under 50% off and 85% right in sign). RPBE met it. Trends between faces are barely tested. No measured case had a halogen, a precursor or a large ligand, or was on Mo or a silicide.", "In all 26 whole reactions that were checked against tabulated enthalpies (of metal halides, carbonyls and RuO₄), all four methods put the way from the gaseous precursor to the film too far uphill, by a mean 1.6 to 1.9 eV a molecule (47% to 57% of the mean size). Their spread doesn't show this error, and how it's shared among the steps is unknown.", "A random 162 steps were searched again on PET-MAD alone, about three times as hard and from another seed. In rev-vdW-DF2 its top was over 0.1 eV lower (about 14% of a typical barrier) in 24, and that much higher in 11. Only 10 of the lower ones were converged saddles that lead to the products, and those were at most 0.5 eV lower.", "As a test of the program alone, VASP made r²SCAN+rVV10 single points on the same structures for 1099 steps of smaller fragments without spin. Its barriers differed from our DFT code's by a mean 0.004 eV (0.6% of their mean size), and by at most 0.03."], "outcome": "The top is a saddle that was converged on DFT's forces, with a negative curvature along its mode. DFT relaxations from its two sides gave the structures before and after it. Those could stop at 0.05 eV/Å, so either may be a shelf and no true minimum.", "top_above_the_reactants_eV": {"rev-vdW-DF2": 0.41, "r²SCAN+rVV10": 0.46, "optB88-vdW": 0.39, "RPBE": 0.49, "range": "0.10 eV, 23% of their mean size (0.07 eV without RPBE)"}, "reaction_energy_eV": {"rev-vdW-DF2": -0.37, "r²SCAN+rVV10": -0.39, "optB88-vdW": -0.39, "RPBE": -0.33, "range": "0.06 eV, 16% of their mean size (0.02 eV without RPBE)", "signs": "agree"}, "rates": {"about": "By transition-state theory, at kT/h over the highest in free energy of the top and the two sides, with no tunnelling, diffusion or count of equivalent paths. Where two fragments meet, a constant is per site, and is to be multiplied by both coverages. The adsorbate's atoms vibrate harmonically on a rigid slab, with imaginary modes and those under 50 cm⁻¹ raised to that, which understates the entropy of what is loosely bound.", "°C": [200, 300, 400], "forward": {"rev-vdW-DF2_zero_point_change_to_the_top_eV": -0.02, "rev-vdW-DF2_prefactor_over_the_top_at_300_°C_per_s": "2.8e+12", "log10_rate_constant_per_s": {"rev-vdW-DF2": [8.2, 9.0, 9.5], "r²SCAN+rVV10": [7.7, 8.6, 9.2], "optB88-vdW": [8.5, 9.2, 9.7], "RPBE": [7.3, 8.3, 8.9], "range": [1.2, 0.9, 0.8], "range_without_RPBE": [0.8, 0.6, 0.5]}}, "backward": {"rev-vdW-DF2_zero_point_change_to_the_top_eV": -0.08, "rev-vdW-DF2_prefactor_over_the_top_at_300_°C_per_s": "2.9e+13", "log10_rate_constant_per_s": {"rev-vdW-DF2": [5.9, 7.3, 8.3], "r²SCAN+rVV10": [5.2, 6.7, 7.8], "optB88-vdW": [5.9, 7.3, 8.3], "RPBE": [5.5, 6.9, 8.0], "range": [0.7, 0.6, 0.5], "range_without_RPBE": [0.7, 0.6, 0.5]}}}, "in_rev-vdW-DF2": {"apart": {"Ti(N(CH3)2)2Cl*": "Ti to 4 Al and 1 Ti; N to 1 Al (×2)", "AlH3Cl*": "Al to 2 Al and 1 Ti; H to 1 Al (×2); H to 1 Al and 1 Ti", "AlH2Cl*": "Al to 2 Al and 1 Ti; H to 1 Al (×2)", "TiH(N(CH3)2)2Cl*": "Ti to 4 Al and 1 Ti; N to 1 Al (×2); Cl to 1 Al; H to 1 Al"}, "along_the_path": {"before": {"eV_against_the_top_on_the_structures_mesh": -0.11, "parting_Al21–H23_Å": 1.84, "forming_Ti1–H23_Å": 3.58, "bonded": "Ti to 4 Al and 1 Ti; N to 1 Al (×2); Al to 4 Al and 1 Ti; Cl to 1 Al; H to 1 Al (×3)"}, "top": {"eV_against_the_top_on_the_structures_mesh": 0.0, "parting_Al21–H23_Å": 2.48, "forming_Ti1–H23_Å": 2.96, "bonded": "Ti to 4 Al and 1 Ti; N to 1 Al (×2); Al to 4 Al and 1 Ti; Cl to 1 Al; H to 1 Al (×3)"}, "after": {"eV_against_the_top_on_the_structures_mesh": -0.57, "parting_Al21–H23_Å": 3.61, "forming_Ti1–H23_Å": 1.88, "bonded": "Ti to 4 Al and 1 Ti; N to 1 Al (×2); Cl to 1 Al; Al to 3 Al and 1 Ti; H to 1 Al (×3)"}}, "at_the_top": {"bonds_to_the_slab_Å": {"Ti1–Ti(s)": [2.83], "Ti1–Al(s)": [2.86, 2.87, 3.14, 3.19], "N6–Al(s)": [2.05], "N15–Al(s)": [2.0], "Al21–Al(s)": [2.65, 2.68, 2.89, 2.96], "Al21–Ti(s)": [2.67], "Cl22–Al(s)": [2.67], "H23–Al(s)": [1.63], "H24–Al(s)": [1.92], "H25–Al(s)": [1.73]}, "own_bonds_Å": {"Ti1–N6": 2.1, "C2–N6": 1.48, "N6–C7": 1.49, "Ti1–N15": 2.15, "C11–N15": 1.48, "N15–C16": 1.48, "Ti1–Cl20": 2.25, "Al21–Cl22": 2.25, "Al21–H24": 1.74, "Al21–H25": 1.83}, "bader_charge_e": -2.61, "bader_charges_e": {"Ti1": 1.36, "C2": 0.28, "N6": -1.34, "C7": 0.28, "C11": 0.29, "N15": -1.35, "C16": 0.3, "Cl20": -0.61, "Al21": 1.3, "Cl22": -0.84}, "work_function_eV": {"clean": 4.31, "with_it": 4.07}, "d_band_centre_of_the_bonded_atoms_when_clean_eV": 1.23, "largest_move_of_a_slab_atom_Å": 0.19, "wavenumbers_cm-1": "281i 51 57 64 81 82 94 105 117 140 153 162 177 185 190 216 230 231 243 251 262 283 292 307 343 390 397 404 424 492 500 528 593 637 749 878 883 1005 1009 1038 1067 1068 1073 1075 1118 1121 1189 1193 1294 1334 1375 1382 1403 1406 1411 1419 1427 1433 1440 1443 1454 1460 1693 2876 2894 2898 2901 2933 2942 2955 2960 2979 2986 3018 3050", "structure_Å": "Ti1 0.00 0.00 1.60; C2 -2.83 0.58 2.61; H3 -2.80 1.44 1.93; H4 -3.88 0.24 2.68; H5 -2.52 0.92 3.62; N6 -1.97 -0.52 2.15; C7 -2.14 -1.62 3.14; H8 -3.21 -1.89 3.20; H9 -1.56 -2.50 2.85; H10 -1.81 -1.29 4.13; C11 1.79 2.25 2.75; H12 2.04 3.33 2.75; H13 2.59 1.72 2.22; H14 1.78 1.89 3.79; N15 0.47 2.04 2.11; C16 -0.50 2.82 2.90; H17 -0.61 2.41 3.92; H18 -0.15 3.87 2.98; H19 -1.49 2.84 2.42; Cl20 1.62 -0.99 2.81; Al21 -0.37 -5.39 1.27; Cl22 1.41 -4.99 2.58; H23 -0.36 -2.94 1.62; H24 -2.02 -5.39 1.81; H25 -0.39 -7.17 1.70; Ti(s) 0.20 -0.15 -1.21; Al(s) -2.29 -0.96 0.17; Al(s) 2.62 0.63 -0.10; Al(s) -0.09 -2.71 0.02; Al(s) 0.49 2.43 0.15; Ti(s) -0.33 -5.20 -1.39; Al(s) 2.07 -4.43 0.05; Al(s) -2.73 -5.91 0.09; Al(s) -0.60 -7.75 0.08"}}, "notes": ["Whatever has over nine atoms other than H is in a wider cell than the rest. Each energy is taken against its own cell's clean slab."], "run_times": ["a search for a fragment's poses with the learned potential PET-MAD (132 atoms): 888 s on 16 vCPUs (Intel Xeon).", "a search for a step's saddles with the learned potential PET-MAD (137 atoms): 2,014 s on 16 vCPUs (AMD EPYC).", "rev-vdW-DF2 search for a saddle and its ends in our DFT code, with the learned potential PET-MAD choosing the steps, 2 runs (137 atoms): 699 to 3,113 s each on 16 vCPUs (Intel Xeon).", "rev-vdW-DF2 relaxation of a slab in our DFT code (112 atoms): 39 s on 16 vCPUs (AMD EPYC).", "rev-vdW-DF2 single point on a slab in our DFT code, with a search for lower electronic states, 3 runs (112 to 137 atoms): 31 to 342 s each on 16 vCPUs (AMD EPYC, Intel Xeon).", "r²SCAN+rVV10 single point on a slab in our DFT code, with a search for lower electronic states, 2 runs (112 to 137 atoms): 102 to 267 s each on 16 vCPUs (AMD EPYC, Intel Xeon).", "optB88-vdW single point on a slab in our DFT code, with a search for lower electronic states, 2 runs (112 to 137 atoms): 34 to 45 s each on 16 vCPUs (AMD EPYC).", "RPBE single point on a slab in our DFT code, with a search for lower electronic states, 2 runs (112 to 137 atoms): 22 to 25 s each on 16 vCPUs (AMD EPYC).", "searches for saddles and their ends with a learned potential, and not DFT (137 atoms): 10 s on one shared H100.", "rev-vdW-DF2 force constants of an adsorbate by finite differences in our DFT code, 5 runs (137 atoms): 586 to 1,434 s each on 16 vCPUs (AMD EPYC, Intel Xeon)."]}